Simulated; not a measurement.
{"formula": "SrCaOTe", "space_group": "P4/nmm", "property": "relaxed structure and formation energy", "method": {"name": "r²SCAN", "program": "dft", "known_error": "On compounds other than oxides and halides in our tests, it missed measured formation enthalpies by 0.06 eV per atom and volumes by 1.6% on average. Its competing phases and elements may have used any of our builds. Put on one zero, their energies agreed within 0.13 meV per atom in nine of ten, but about one magnetic run in fifty ended in another state."}, "notes": ["A learned potential took the relaxation's first steps, and DFT finished it. No distortion of lower symmetry was looked for, except any that an order of spins or orbitals brings, so the crystal may be unstable against one.", "The values with spin–orbit coupling rest on a further run, with no atom moved. All the others leave it out.", "The hull is built from a list of measured and predicted phases of these elements, in the same method. Most of those were relaxed by a learned potential and then loosely by DFT, which in a few left the potential's cell as it was.", "Our list of phases has no other structure of this formula, so none was compared.", "The gap in r²SCAN is typically 20 to 30% too narrow, by our tests.", "With spin–orbit coupling a gap in r²SCAN is usually too narrow, so it needn't be nearer the real one than the gap without."], "structure": {"origin_choice": 2, "cell": {"a": 4.604, "c": 9.447}, "sites": [["Sr", "2c", 0.25, 0.25, 0.3251], ["Ca", "2a", 0.75, 0.25, 0], ["O", "2c", 0.25, 0.25, 0.0693], ["Te", "2c", 0.25, 0.25, 0.693]], "relaxed_in": "r²SCAN", "before_relaxation": {"source": "a calculated one from the Open Quantum Materials Database", "space_group": "Pbcm", "cell": {"a": 9.38, "b": 6.512, "c": 6.497}, "sites": [["Sr", "4d", 0.1727, 0.0041, 0.25], ["Ca", "4c", 0.5033, 0.25, 0], ["O", "4d", 0.4306, 0.0023, 0.25], ["Te", "4d", 0.1928, 0.5038, 0.25]]}}, "values": {"formation_energy_eV_per_atom": -2.533, "energy_above_hull_meV_per_atom": 97, "cohesive_energy_eV_per_atom": 4.78, "band_gap_eV": 2.22, "gap_is_direct": true, "least_direct_gap_eV": 2.22, "density_g_per_cm3": 4.5, "volume_Å3_per_atom": 25.03, "magnetic_order": "none", "formation_energy_with_spin_orbit_eV_per_atom": -2.529, "band_gap_with_spin_orbit_eV": 2.05, "least_direct_gap_with_spin_orbit_eV": 2.05, "dimensions_of_bonding": 3, "is_polar": false, "nearest_neighbours_Å": {"Ca–O": 2.39, "Sr–O": 2.42, "Sr–Te": 3.26}, "neighbours": {"Sr": "1 O at 2.42 Å and 5 Te (4 at 3.26 and 1 at 3.47 Å) [SrOTe₅ octahedron, angles 87 to 93°]", "Ca": "4 O at 2.39 Å, 4 Ca at 3.26 Å and 4 Te at 3.70 Å [distorted CaO₄Te₄ triangular dodecahedron]", "O": "4 Ca at 2.39 Å and 1 Sr at 2.42 Å", "Te": "5 Sr (4 at 3.26 and 1 at 3.47 Å) and 4 Ca at 3.70 Å"}, "shortest_distances_of_other_pairs_Å": {"Sr–Ca": 3.84}, "lowest_mixture_of_other_formulas": [{"formula": "CaO", "space_group": "Fm-3m", "share_of_atoms": 0.5, "formation_energy_eV_per_atom": -3.219, "structure_is_from": "the Materials Project"}, {"formula": "SrTe", "space_group": "Fm-3m", "share_of_atoms": 0.5, "formation_energy_eV_per_atom": -2.041, "structure_is_from": "the Materials Project"}], "energy_above_that_mixture_meV_per_atom": 97}, "notes_on_the_results": {"notes": ["The crystal's relaxation began in space group Pbcm with 16 atoms in the primitive cell, and ended within 0.03 Å of the higher symmetry of space group P4/nmm.", "Through its 1 O and 5 Te, Sr shares faces with 4 Ca, edges with 8 Sr, and corners with 4 Sr (Sr–Te–Sr 174°) and 12 Ca. Through its 4 O and 4 Te, Ca shares faces with 4 Sr and 4 Ca, edges with 4 Ca, and corners with 12 Sr.", "The formation energy is relative to fcc Sr (ferromagnetic in r²SCAN, unlike the real metal; the moments lower that metal by about 8 meV per Sr atom), fcc Ca, O₂ molecules and trigonal Te.", "No moments survive from a start with parallel spins.", "The band gap is direct, at Γ."]}, "run_times": {"relaxation_and_ground_state": ["The learned potential PET-MAD, first guess at the structure, which DFT may not use (16 atoms): 22 s on 4 vCPUs (AMD EPYC).", "r²SCAN single point, 4 runs: from 6 s (8 atoms, 36 k-points) to 23 s (16 atoms, 24 k-points, spin-polarised) on 4 vCPUs (AMD EPYC), summing to 52 s.", "r²SCAN relaxation, 2 runs: 9 s (8 atoms, 75 k-points, 2 steps) and 33 s (16 atoms, 24 k-points, 6 steps) on 4 vCPUs (AMD EPYC).", "r²SCAN relaxation (16 atoms, 96 k-points, 2 steps): 10 s on 16 vCPUs (AMD EPYC).", "r²SCAN single point with band energies, 2 runs (8 atoms, 75 k-points): 9 s (bands at 10 k-points) and 16 s (bands at 58 k-points) on 4 vCPUs (AMD EPYC).", "r²SCAN+SOC single point with band energies (8 atoms, 36 k-points, bands at 11 k-points): 14 s on 4 vCPUs (AMD EPYC).", "r²SCAN+SOC single point with band energies (8 atoms, 36 k-points, with a search for the band edges over many further k-points): 7 s on 16 vCPUs (AMD EPYC).", "Together these used 15 vCPU-minutes."]}}